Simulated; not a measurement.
{"formula": "Sr2Ag2Sn", "space_group": "C2/c", "property": "surface energy and work function", "of": {"face": "(0 0 1)", "terminations": ["2 Ag, with Sr at 1.30 Å beneath it as cut", "Sr, with Sn at 0.85 Å beneath it as cut"]}, "method": {"name": "r²SCAN on a slab", "program": "dft", "known_error": "In our r²SCAN tests, work functions were 0.2 eV too low on average and up to 0.7 (37 faces of 16 crystals), and five elements' mean surface energies within 21% of measurement; compounds' are untested."}, "notes": ["The surface stress is rough: in our test on one face of a metal, it went from 0.8 to 1.9 N/m with the mesh and the thickness.", "The cut breaks 18.6 Sr–Ag (3.27 to 3.39 Å), 6.2 Ag–Sn (2.94 to 2.99 Å), 6.2 Sr–Sn (3.69 Å) and 6.2 Sr–Sr (4.02 to 4.03 Å) bonds per nm², for the two new faces together.", "The slab's two sides differ, so its energy and stress are their means, and any pair of numbers is in the order of the terminations.", "The slab is bare and stoichiometric. A learned potential (PET-OMat) chose its cut and starting positions, from which r²SCAN relaxed it, with its middle held. A reconstruction may have been missed, and no other thickness was tried.", "The values leave out spin–orbit coupling."], "structure": {"cell": {"a": 10.635, "b": 6.08, "c": 8.901, "beta": 104.94}, "sites": [["Sr", "8f", 0.1506, 0.1449, 0.1507], ["Ag", "8f", 0.1357, 0.3661, 0.4955], ["Sn", "4e", 0, 0.6692, 0.25]], "relaxed_in": "r²SCAN", "starting_structure": "a calculated one from the Open Quantum Materials Database", "slab": {"atoms": 20, "thickness_A": 17.2, "surface_cell": {"a": 6.08, "b": 6.13, "gamma": 119.8}}}, "values": {"mean_surface_energy_J_per_m2": 0.72, "work_function_eV": [3.66, 2.36], "mean_tensile_surface_stress_averaged_over_directions_N_per_m": 0.7, "outer_atoms_move_out_from_slab_middle_A": [{"Ag": -0.18}, {"Sr": -0.04}]}, "ground_state": {"method": "r²SCAN", "program": "dft", "energy_above_hull_meV_per_atom": 10, "magnetic_order": "none"}, "notes_on_the_results": {"notes": ["Another cut of this face gives 0.8 J/m², as the mean of its two sides.", "Another cut of this face gives 0.84 J/m²."]}, "run_times": {"this_property": ["The learned potential PET-OMat, first guess at the structure, which DFT may not use (10 atoms): 8 s on 4 vCPUs (AMD EPYC).", "The learned potential PET-OMat, screening and relaxations of candidate slabs, 3 runs (at most 112 atoms): from 34 s (1 face) to 4.6 min (15 faces) on 16 vCPUs, summing to 6.2 min.", "r²SCAN relaxation in a fixed cell, 6 runs (cell with vacuum): from 70 s (20 atoms, 36 k-points, 4 steps) to 3.3 min (40 atoms, 24 k-points, 5 steps) on 16 vCPUs (Intel Xeon), summing to 14 min.", "r²SCAN single point, 10 runs: from 35 s (10 atoms, 648 k-points) to 3.6 min (40 atoms, 54 k-points, cell with vacuum) on 16 vCPUs, summing to 18 min.", "Together these used 10 vCPU-hours.", "These runs were for 6 cuts of its faces together."]}}